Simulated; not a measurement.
{"series": "added HCl, on amorphous HfO₂ with 6.7 OH per nm²", "what_changes": "the coverage", "about": "These values are gathered from the members' own records, and the series may have further members that aren't given here. A pair of members is compared in the methods that have both. The methods disagree on it if two put it in opposite orders, each by more than any stated margin, and it's otherwise too close to tell if one is within that margin. Signs are counted likewise. A percentage is null where the mean size is within the margin. Agreement between methods doesn't show that they're right.", "quantities": [{"quantity": "the mean energy of HCl(g) → HCl(surface, split or whole), in eV", "methods_and_checks": ["r²SCAN+rVV10, on the lowest structures that a search on learned potentials and DFT's relaxations found. A mean or a change counts from the starting surface. RPBE, rev-vdW-DF2 and HSE06 are single points on the r²SCAN+rVV10 structures and lattice, and of those only rev-vdW-DF2 has dispersion. The cell keeps the untreated lattice, so a modified layer can be strained. Energies have no zero-point, thermal or spin–orbit terms, and none is a barrier. These values haven't been checked against measurements."], "members": [{"member": "0.8 per nm²", "note": "Back bonds broken in the cell: 2 (2 of them to the starting surface's bridging OH, NHₓ or F). Added atoms that lie beneath a neighbour, other than H on N, O or a halogen: 0. Atoms other than H, N, O, S and halogens that lie over 1.2 Å from the starting places that they best match: 1 Hf (up to 1.2 Å). Still whole: 0 of the 1 HCl. New bonds among the surface's own atoms: 3 Hf–O. New bonds to the starting surface's terminal groups aren't counted, though those can take part. Formed, and still on the surface: 1 H₂O (1 bonded to an atom of the surface).", "r²SCAN+rVV10": -1.89, "RPBE": -0.54, "rev-vdW-DF2": -1.58, "HSE06": -1.24}, {"member": "1.7 per nm²", "note": "Back bonds broken in the cell: 4 (2 of them to the starting surface's bridging OH, NHₓ or F). Added atoms that lie beneath a neighbour, other than H on N, O or a halogen: 0. Atoms other than H, N, O, S and halogens that lie over 1.2 Å from the starting places that they best match: 1 Hf (up to 1.6 Å). Still whole: 0 of the 2 HCl. New bonds among the surface's own atoms: 2 Hf–O. New bonds to the starting surface's terminal groups aren't counted, though those can take part. Formed, and still on the surface: 1 H₂O (1 bonded to an atom of the surface).", "r²SCAN+rVV10": -1.67, "RPBE": -1.12, "rev-vdW-DF2": -1.49, "HSE06": -1.42}, {"member": "3.3 per nm²", "note": "Back bonds broken in the cell: 2 (2 of them to the starting surface's bridging OH, NHₓ or F). Added atoms that lie beneath a neighbour, other than H on N, O or a halogen: 0. Still whole: 0 of the 4 HCl. New bonds among the surface's own atoms: 2 Hf–O. Formed, and still on the surface: 3 H₂O (3 bonded to an atom of the surface).", "r²SCAN+rVV10": -1.49, "RPBE": -0.69, "rev-vdW-DF2": -1.29, "HSE06": -1.12}, {"member": "5.0 per nm²", "note": "Back bonds broken in the cell: 5 (4 of them to the starting surface's bridging OH, NHₓ or F). Added atoms that lie beneath a neighbour, other than H on N, O or a halogen: 0. Still whole: 0 of the 6 HCl. New bonds among the surface's own atoms: 4 Hf–O. Formed, and still on the surface: 4 H₂O (4 bonded to an atom of the surface).", "r²SCAN+rVV10": -1.3, "RPBE": -0.5, "rev-vdW-DF2": -1.1, "HSE06": -0.95}, {"member": "6.7 per nm²", "note": "Back bonds broken in the cell: 5 (4 of them to the starting surface's bridging OH, NHₓ or F). Added atoms that lie beneath a neighbour, other than H on N, O or a halogen: 0. Still whole: 2 of the 8 HCl. New bonds among the surface's own atoms: 4 Hf–O. Formed, and still on the surface: 4 H₂O (4 bonded to an atom of the surface).", "r²SCAN+rVV10": -1.12, "RPBE": -0.43, "rev-vdW-DF2": -0.97, "HSE06": -0.81}], "agreement": {"margin": 0.03, "all methods": {"on_each_member's_sign": {"agree": 5, "disagree": 0}, "on_each_pair's_order": {"agree": 8, "disagree": 2}}, "RPBE against r²SCAN+rVV10": {"on_each_member's_sign": {"agree": 5, "disagree": 0}, "on_each_pair's_order": {"agree": 8, "disagree": 2}, "mean_difference": 0.838, "mean_absolute_difference_as_percent_of_the_mean_size": 56.1, "mean_absolute_difference_in_changes_between_members_as_percent_of_their_mean_size": 89.5}, "rev-vdW-DF2 against r²SCAN+rVV10": {"on_each_member's_sign": {"agree": 5, "disagree": 0}, "on_each_pair's_order": {"agree": 10, "disagree": 0}, "mean_difference": 0.208, "mean_absolute_difference_as_percent_of_the_mean_size": 13.9, "mean_absolute_difference_in_changes_between_members_as_percent_of_their_mean_size": 17.8}, "HSE06 against r²SCAN+rVV10": {"on_each_member's_sign": {"agree": 5, "disagree": 0}, "on_each_pair's_order": {"agree": 9, "disagree": 1}, "mean_difference": 0.386, "mean_absolute_difference_as_percent_of_the_mean_size": 25.8, "mean_absolute_difference_in_changes_between_members_as_percent_of_their_mean_size": 45.0}}}, {"quantity": "the rise of the vacuum level over the slab's inside, in eV", "methods_and_checks": ["r²SCAN+rVV10, on the lowest structures that a search on learned potentials and DFT's relaxations found. A mean or a change counts from the starting surface. RPBE, rev-vdW-DF2 and HSE06 are single points on the r²SCAN+rVV10 structures and lattice, and of those only rev-vdW-DF2 has dispersion. The cell keeps the untreated lattice, so a modified layer can be strained. Energies have no zero-point, thermal or spin–orbit terms, and none is a barrier. These values haven't been checked against measurements. A rebuilt layer's shift of levels depends on the structure that its search ended in, which all the methods share. In 76 such layers a second search moved it by a mean 22% (0.24 eV) in r²SCAN+rVV10, and by up to 2 eV, with a change of sign. It moved 78 plain overlayers' shifts by a mean 4%, and seven of those by 0.05 to 0.5 eV."], "members": [{"member": "0.8 per nm²", "r²SCAN+rVV10": 0.31, "RPBE": 0.29, "rev-vdW-DF2": 0.3, "HSE06": 0.31}, {"member": "1.7 per nm²", "r²SCAN+rVV10": 0.78, "RPBE": 0.78, "rev-vdW-DF2": 0.76, "HSE06": 0.77}, {"member": "3.3 per nm²", "r²SCAN+rVV10": 0.86, "RPBE": 0.87, "rev-vdW-DF2": 0.83, "HSE06": 0.86}, {"member": "5.0 per nm²", "r²SCAN+rVV10": 1.44, "RPBE": 1.43, "rev-vdW-DF2": 1.38, "HSE06": 1.45}, {"member": "6.7 per nm²", "r²SCAN+rVV10": 1.74, "RPBE": 1.74, "rev-vdW-DF2": 1.67, "HSE06": 1.76}], "agreement": {"margin": 0.03, "all methods": {"on_each_member's_sign": {"agree": 5, "disagree": 0}, "on_each_pair's_order": {"agree": 10, "disagree": 0}}, "RPBE against r²SCAN+rVV10": {"on_each_member's_sign": {"agree": 5, "disagree": 0}, "on_each_pair's_order": {"agree": 10, "disagree": 0}, "mean_difference": -0.004, "mean_absolute_difference_as_percent_of_the_mean_size": 0.8, "mean_absolute_difference_in_changes_between_members_as_percent_of_their_mean_size": 2.0}, "rev-vdW-DF2 against r²SCAN+rVV10": {"on_each_member's_sign": {"agree": 5, "disagree": 0}, "on_each_pair's_order": {"agree": 10, "disagree": 0}, "mean_difference": -0.038, "mean_absolute_difference_as_percent_of_the_mean_size": 3.7, "mean_absolute_difference_in_changes_between_members_as_percent_of_their_mean_size": 4.5}, "HSE06 against r²SCAN+rVV10": {"on_each_member's_sign": {"agree": 5, "disagree": 0}, "on_each_pair's_order": {"agree": 10, "disagree": 0}, "mean_difference": 0.004, "mean_absolute_difference_as_percent_of_the_mean_size": 0.8, "mean_absolute_difference_in_changes_between_members_as_percent_of_their_mean_size": 2.0}}}, {"quantity": "the energy to take off H₂O(g), in eV", "methods_and_checks": ["r²SCAN+rVV10. Each value is one local removal from the lowest structure that a search found, with ligands from within 5 Å. What stays behind was only relaxed, so a value is an upper bound, and can jump by several eV between members with the atom that was within reach and how well its hole heals. All the methods share those structures, so their agreement doesn't make such a jump a trend in etching. None has been checked against a measurement. RPBE, rev-vdW-DF2 and HSE06 are single points on the r²SCAN+rVV10 structures and lattice, and of those only rev-vdW-DF2 has dispersion. The cell keeps the untreated lattice, so a modified layer can be strained. Energies have no zero-point, thermal or spin–orbit terms, and none is a barrier."], "members": [{"member": "0.8 per nm²", "note": "Bonds cut: 1 Hf–O. It had 2 of its 2 ligands already. With the rest in its lowest known form it would be 1.20 eV in r²SCAN+rVV10.", "r²SCAN+rVV10": 1.6, "RPBE": 0.84, "rev-vdW-DF2": 1.43, "HSE06": 1.29}, {"member": "1.7 per nm²", "note": "Bonds cut: 1 Hf–O and 1 O–H. It had 1 of its 2 ligands, and took 1 from other atoms. With the rest in its lowest known form it would be 1.45 eV in r²SCAN+rVV10.", "r²SCAN+rVV10": 1.69, "RPBE": 1.05, "rev-vdW-DF2": 1.5, "HSE06": 1.48}, {"member": "3.3 per nm²", "note": "Bonds cut: 1 Hf–O. It had 2 of its 2 ligands already.", "r²SCAN+rVV10": 1.04, "RPBE": 0.17, "rev-vdW-DF2": 0.88, "HSE06": 0.58}, {"member": "5.0 per nm²", "note": "Bonds cut: 1 Hf–O. It had 2 of its 2 ligands already.", "r²SCAN+rVV10": 0.91, "RPBE": 0.1, "rev-vdW-DF2": 0.73, "HSE06": 0.49}, {"member": "6.7 per nm²", "note": "Bonds cut: 1 Hf–O. It had 2 of its 2 ligands already. With the rest in its lowest known form it would be 0.73 eV in r²SCAN+rVV10.", "r²SCAN+rVV10": 1.24, "RPBE": 0.45, "rev-vdW-DF2": 1.08, "HSE06": 0.91}], "agreement": {"margin": 0.03, "all methods": {"on_each_member's_sign": {"agree": 5, "disagree": 0}, "on_each_pair's_order": {"agree": 10, "disagree": 0}}, "RPBE against r²SCAN+rVV10": {"on_each_member's_sign": {"agree": 5, "disagree": 0}, "on_each_pair's_order": {"agree": 10, "disagree": 0}, "mean_difference": -0.774, "mean_absolute_difference_as_percent_of_the_mean_size": 59.7, "mean_absolute_difference_in_changes_between_members_as_percent_of_their_mean_size": 24.1}, "rev-vdW-DF2 against r²SCAN+rVV10": {"on_each_member's_sign": {"agree": 5, "disagree": 0}, "on_each_pair's_order": {"agree": 10, "disagree": 0}, "mean_difference": -0.172, "mean_absolute_difference_as_percent_of_the_mean_size": 13.3, "mean_absolute_difference_in_changes_between_members_as_percent_of_their_mean_size": 3.8}, "HSE06 against r²SCAN+rVV10": {"on_each_member's_sign": {"agree": 5, "disagree": 0}, "on_each_pair's_order": {"agree": 10, "disagree": 0}, "mean_difference": -0.346, "mean_absolute_difference_as_percent_of_the_mean_size": 26.7, "mean_absolute_difference_in_changes_between_members_as_percent_of_their_mean_size": 28.8}}}, {"quantity": "the mean energy of HCl(g) → HCl(surface, split or whole), with the RPA, in eV", "methods_and_checks": ["r²SCAN+rVV10, as for the other mean energy. The RPA is exact exchange and the random-phase approximation's correlation on PBEsol's orbitals, in the DFT code, as single points without spin on the r²SCAN+rVV10 structures, and rSE adds renormalised single excitations. The slabs have one shifted k-point, or 2×2 where that needed a large correction, and 10 Å or more of vacuum, and the response a cutoff of 200 eV, with the DFT code's own corrections for the mesh and that cutoff. A 2×2 mesh moved three such energies by at most 2%, and six with large corrections by 1 to 22% (about 0.02 eV at most). 400 eV moved three on Si(100) by about 1%. These values haven't been checked against measurements."], "members": [{"member": "0.8 per nm²", "note": "rSE may overbind on a metal with an empty d shell: against 13 measured adsorptions on TiO₂ it did so by a mean 29% (0.23 eV), where the plain RPA erred by 8%.", "r²SCAN+rVV10": -1.89, "RPA": -1.58, "RPA+rSE": -1.9}, {"member": "1.7 per nm²", "note": "rSE may overbind on a metal with an empty d shell: against 13 measured adsorptions on TiO₂ it did so by a mean 29% (0.23 eV), where the plain RPA erred by 8%.", "r²SCAN+rVV10": -1.67, "RPA": -1.44, "RPA+rSE": -1.49}, {"member": "3.3 per nm²", "note": "rSE may overbind on a metal with an empty d shell: against 13 measured adsorptions on TiO₂ it did so by a mean 29% (0.23 eV), where the plain RPA erred by 8%.", "r²SCAN+rVV10": -1.49, "RPA": -1.26, "RPA+rSE": -1.37}, {"member": "5.0 per nm²", "note": "rSE may overbind on a metal with an empty d shell: against 13 measured adsorptions on TiO₂ it did so by a mean 29% (0.23 eV), where the plain RPA erred by 8%.", "r²SCAN+rVV10": -1.3, "RPA": -1.07, "RPA+rSE": -1.17}, {"member": "6.7 per nm²", "note": "rSE may overbind on a metal with an empty d shell: against 13 measured adsorptions on TiO₂ it did so by a mean 29% (0.23 eV), where the plain RPA erred by 8%.", "r²SCAN+rVV10": -1.12, "RPA": -0.91, "RPA+rSE": -1.01}], "agreement": {"margin": 0.03, "all methods": {"on_each_member's_sign": {"agree": 5, "disagree": 0}, "on_each_pair's_order": {"agree": 10, "disagree": 0}}, "RPA against r²SCAN+rVV10": {"on_each_member's_sign": {"agree": 5, "disagree": 0}, "on_each_pair's_order": {"agree": 10, "disagree": 0}, "mean_difference": 0.242, "mean_absolute_difference_as_percent_of_the_mean_size": 16.2, "mean_absolute_difference_in_changes_between_members_as_percent_of_their_mean_size": 10.5}, "RPA+rSE against r²SCAN+rVV10": {"on_each_member's_sign": {"agree": 5, "disagree": 0}, "on_each_pair's_order": {"agree": 10, "disagree": 0}, "mean_difference": 0.106, "mean_absolute_difference_as_percent_of_the_mean_size": 7.4, "mean_absolute_difference_in_changes_between_members_as_percent_of_their_mean_size": 20.9}}}, {"quantity": "the energy to take off HfCl₄(g), in eV", "methods_and_checks": ["r²SCAN+rVV10. Each value is one local removal from the lowest structure that a search found, with ligands from within 5 Å. What stays behind was only relaxed, so a value is an upper bound, and can jump by several eV between members with the atom that was within reach and how well its hole heals. All the methods share those structures, so their agreement doesn't make such a jump a trend in etching. None has been checked against a measurement. RPBE, rev-vdW-DF2 and HSE06 are single points on the r²SCAN+rVV10 structures and lattice, and of those only rev-vdW-DF2 has dispersion. The cell keeps the untreated lattice, so a modified layer can be strained. Energies have no zero-point, thermal or spin–orbit terms, and none is a barrier."], "members": [{"member": "5.0 per nm²", "note": "Bonds cut: 4 Hf–O and 2 Hf–Cl. It had 3 of its 4 ligands, and took 1 from other atoms.", "r²SCAN+rVV10": 5.19, "RPBE": 1.65, "rev-vdW-DF2": 4.39, "HSE06": 3.68}, {"member": "6.7 per nm²", "note": "Bonds cut: 4 Hf–O, 1 Cl–H and 1 Hf–Cl. It had 3 of its 4 ligands, and took 1 from other atoms. With the rest in its lowest known form it would be 3.12 eV in r²SCAN+rVV10.", "r²SCAN+rVV10": 4.09, "RPBE": 0.92, "rev-vdW-DF2": 3.45, "HSE06": 2.73}], "agreement": {"margin": 0.03, "all methods": {"on_each_member's_sign": {"agree": 2, "disagree": 0}, "on_each_pair's_order": {"agree": 1, "disagree": 0}}, "RPBE against r²SCAN+rVV10": {"on_each_member's_sign": {"agree": 2, "disagree": 0}, "on_each_pair's_order": {"agree": 1, "disagree": 0}, "mean_difference": -3.36, "mean_absolute_difference_as_percent_of_the_mean_size": 72.3, "mean_absolute_difference_in_changes_between_members_as_percent_of_their_mean_size": 33.6}, "rev-vdW-DF2 against r²SCAN+rVV10": {"on_each_member's_sign": {"agree": 2, "disagree": 0}, "on_each_pair's_order": {"agree": 1, "disagree": 0}, "mean_difference": -0.72, "mean_absolute_difference_as_percent_of_the_mean_size": 15.5, "mean_absolute_difference_in_changes_between_members_as_percent_of_their_mean_size": 14.5}, "HSE06 against r²SCAN+rVV10": {"on_each_member's_sign": {"agree": 2, "disagree": 0}, "on_each_pair's_order": {"agree": 1, "disagree": 0}, "mean_difference": -1.44, "mean_absolute_difference_as_percent_of_the_mean_size": 30.9, "mean_absolute_difference_in_changes_between_members_as_percent_of_their_mean_size": 13.6}}}]}